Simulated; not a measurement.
{"formula": "Na2Si3O7·H2O", "space_group": "P2_1/c", "property": "core-level shift in X-ray photoemission", "of": {"line": "O 1s", "reference": "IrO₂, in space group 136"}, "method": {"name": "r²SCAN without spin–orbit coupling, with a core electron taken out of one atom in a supercell of 120 atoms, and the valence electrons relaxed (ΔSCF). Our own script subtracts the reference crystal's result", "program": "VASP 6.6.1, with our DFT code and pydefect 0.10.1 for a charged supercell's images", "known_error": "In our tests on 16 lines of oxides with a gap, 11 shifts were 0.4 to 1.5 eV above the measured ones, by 1.1 on average, and the others, which were Ti's and those of the narrow-gap Bi₂O₂Se, were up to 0.8 below them."}, "notes": ["The hole leaves the supercell charged. The screening part includes a correction of +0.77 eV for its periodic images, with the electrons' permittivity of 2.2 to 2.3 that our DFT code gives in r²SCAN.", "Counted from the valence band's top, as the known error's measurements of such crystals are too, a shift tells as much of that top as of the atom's charge. Counted from the Fermi level, as most spectra are, the line would lie higher by up to that top's real distance from the conduction band. The top is r²SCAN's, whose error differs between kinds of state, so a small shift between two crystals with unlike tops may be the functional's.", "The sites of O are numbered as the structure lists them, and a value without a site is the mean over its atoms.", "A positive shift is a higher binding energy than the reference's. The initial-state part is from the level's depth in the ground state, and the screening part is positive where the hole is screened less well than in the reference. Satellites, vibrations and surfaces are left out.", "The level's depth is from the crystal's own cell, and the screening part from two runs of the supercell with the same settings, with the hole and without. There the hole's atom is a species of its own, and the others may have softer PAW files.", "The reference was calculated at its measured structure.", "The remaining notes are on the crystal's structure and ground state.", "The gap in r²SCAN is typically 20 to 30% too narrow, by our tests."], "values": {"binding_energy_from_the_valence_band_top_eV": 529.75, "binding_energy_shift_eV": -0.25, "initial_state_part_eV": -3.62, "screening_part_eV": 3.37, "binding_energy_from_the_valence_band_top_by_site_eV": {"O1": 530.21, "O2": 530.66, "O3": 528.26, "O4": 530.2, "O5": 530.31, "O6": 528.1, "O7": 530.23, "O8": 530.03}, "binding_energy_shift_by_site_eV": {"O1": 0.21, "O2": 0.66, "O3": -1.74, "O4": 0.2, "O5": 0.31, "O6": -1.9, "O7": 0.23, "O8": 0.03}, "initial_state_part_by_site_eV": {"O1": -3.14, "O2": -3.31, "O3": -4.77, "O4": -3.13, "O5": -3.08, "O6": -5.0, "O7": -3.17, "O8": -3.33}, "screening_part_by_site_eV": {"O1": 3.35, "O2": 3.97, "O3": 3.03, "O4": 3.33, "O5": 3.39, "O6": 3.1, "O7": 3.4, "O8": 3.36}, "counted_from": "the valence band's top", "reference_counted_from": "the Fermi level"}, "structure": {"cell": {"a": 7.302, "b": 12.73, "c": 9.066, "beta": 119.16}, "sites": [["Na", "4e", 0.1471, 0.1684, 0.4946], ["Na", "4e", 0.2955, 0.5777, 0.9643], ["H", "4e", 0.1951, 0.0935, 0.8221], ["H", "4e", 0.1526, 0.0004, 0.6996], ["Si", "4e", 0.2211, 0.6305, 0.5635], ["Si", "4e", 0.2555, 0.1028, 0.179], ["Si", "4e", 0.3571, 0.696, 0.3103], ["O", "4e", 0.0232, 0.1565, 0.0625], ["O", "4e", 0.1138, 0.0756, 0.7044], ["O", "4e", 0.2054, 0.6172, 0.1699], ["O", "4e", 0.2599, 0.5056, 0.5814], ["O", "4e", 0.2912, 0.6805, 0.7489], ["O", "4e", 0.3217, 0.0869, 0.3701], ["O", "4e", 0.3581, 0.6878, 0.4909], ["O", "4e", 0.3959, 0.1874, 0.1392]], "relaxed_in": "r²SCAN", "starting_structure": "a measured one from the Crystallography Open Database"}, "ground_state": {"method": "r²SCAN", "program": "our DFT code", "energy_above_hull_meV_per_atom": 5, "magnetic_order": "none"}, "run_times": {"this_property": ["Our DFT code, r²SCAN DFPT permittivity and Born charges with their ground state (60 atoms, 12 k-points, further k-points of its own for the field's response): 45 s on 16 vCPUs (AMD EPYC).", "pydefect, image-charge correction: 2 s on 4 vCPUs (AMD EPYC).", "Its runs, timed or not, include those on its reference."]}}